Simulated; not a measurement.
{"formula": "MgInCrO4", "space_group": "P4_122", "property": "effective masses", "method": {"name": "r²SCAN+U without spin–orbit coupling or phonons, as the bare bands' conductivity masses, averaged over each edge's carriers at 300 K", "program": "The DFT code and BoltzTraP2 26.3.1"}, "notes": ["A carrier's mass is the harmonic mean over directions.", "The distance to the next band is the least at one k-point, among the states within 0.1 eV of the edge.", "Spin–orbit coupling on its heavy atoms can change the masses markedly.", "The moments are held in their order, which a real crystal may have lost at 300 K. Another order, even of nearly the same energy, can halve or double a heavy mass.", "These masses can depend strongly on the U, and with the same U two codes differed by a quarter in one of our tests. Real carriers in such a crystal may hop as small polarons, which are left out.", "The remaining notes are on the crystal's structure and ground state.", "In our tests on oxides, the gap in r²SCAN with a U missed measured ones by 0.5 eV on average, and was about as often too wide as too narrow.", "r²SCAN+U can choose the wrong magnetic order, or give one to a crystal that really has none."], "caution": "Some of these results are doubtful; see the notes after them.", "structure": {"cell": {"a": 6.13, "c": 8.595}, "sites": [["Mg", "4c", 0.2509, 0.2509, 0.375], ["In", "4a", 0, 0.2631, 0], ["Cr", "4b", 0.5, 0.2641, 0], ["O", "8d", 0.0283, 0.2661, 0.7481], ["O", "8d", 0.267, 0.4918, 0.9836]], "relaxed_in": "r²SCAN+U (U = 1 eV on Cr)", "starting_structure": "a calculated one from the Open Quantum Materials Database"}, "values": {"electron_mass_mₑ": 0.4, "electron_masses_by_direction_mₑ": {"in the ab plane": 0.39, "along c": 0.42}, "electron_density_of_states_mass_mₑ": 0.39, "effective_density_of_conduction_states_at_300_K_per_cm3": 6.1e+18, "distance_to_the_next_conduction_band_of_its_spin_eV": 0.56, "hole_mass_mₑ": 17, "hole_masses_by_direction_mₑ": {"in the ab plane": 16, "along c": 18}, "hole_density_of_states_mass_mₑ": 14, "effective_density_of_valence_states_at_300_K_per_cm3": 1.4e+21, "distance_to_the_next_valence_band_of_its_spin_eV": 0.0}, "ground_state": {"method": "r²SCAN+U", "program": "dft", "energy_above_hull_meV_per_atom": 42, "magnetic_order": "antiferromagnetic"}, "notes_on_the_results": {"notes": ["The magnetic cell is twice as large as the crystal's primitive cell. That folds the bands, so the next band can be the same one, brought from another wavevector."], "on_the_method": {"known_error": "We have no test on magnets or on bands as narrow as its holes', whose masses depend strongly on the functional and the U, and whose real carriers often hop as small polarons."}}, "run_times": {"this_property": ["r²SCAN+U single point with band energies, 7 runs (56 atoms, 54 k-points, spin-polarised): from 45 s (bands at 18 k-points) to 7.1 min (bands at 160 k-points) on 16 vCPUs (AMD EPYC), summing to 30 min.", "BoltzTraP2, band interpolation and Boltzmann transport (56 atoms, 26 bands, 113 irreducible k-points): 8 s on 4 vCPUs (Intel Xeon).", "Together these used 8.0 vCPU-hours."]}}